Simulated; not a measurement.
{"formula": "Cr2O3", "space_group": "R-3c", "property": "the electronic and static permittivities, Born charges and optical vibrations at Γ", "method": {"name": "the dielectric response, starting from the crystal as relaxed in r²SCAN", "program": "our DFT code", "run_in": "r²SCAN, with HSE06's ε∞", "as_run": ["Our DFT code calculated the vibrations at Γ and the Born charges in r²SCAN, from the forces and the Berry phases with atoms moved, for the relaxed crystal, in its magnetic order. Perturbation theory here doesn't take that functional with spin, so the electronic permittivity is HSE06's, on the same structure. In our tests HSE06's electronic permittivity was 5% below the measured one in MnO, and 7 to 25% below PBEsol+U's in four oxides."], "by_quantity": ["birefringence: HSE06, on the structure from r²SCAN, of the electrons alone, at long wavelengths; in size", "electronic permittivity: HSE06, on the structure from r²SCAN", "refractive index: HSE06, on the structure from r²SCAN, of the electrons alone, at long wavelengths"], "in_general": "Perturbation theory gives the electronic permittivity and, except in most magnets, the Born charges. Where it can't take the ground state's functional, another stands in. Harmonic vibrations give the ions' part. Against measurements, r²SCAN's electronic permittivity was typically 5% off (HSE06's 2%), at worst 31% high or 66% low, and the top frequency 3%. Across 120 crystals, r²SCAN's static permittivity was typically 4% off below 20, and 21% above. Our DFT code gives the electrons' response and force constants. A repeat uses VASP. Our own scripts take slopes where runs give only forces or Berry phases, impose symmetry and sum rules, find the modes, and apply Gonze and Lee's formulas."}, "notes": ["Our DFT code calculated the vibrations at Γ and the Born charges in r²SCAN, from the forces and the Berry phases with atoms moved, for the relaxed crystal, in its magnetic order. Perturbation theory here doesn't take that functional with spin, so the electronic permittivity is HSE06's, on the same structure. In our tests HSE06's electronic permittivity was 5% below the measured one in MnO, and 7 to 25% below PBEsol+U's in four oxides."], "values": {"electronic_permittivity": "5.27 (in HSE06, on the structure from r²SCAN)", "static_permittivity": 10.3, "refractive_index": "2.295 (in HSE06, on the structure from r²SCAN)", "birefringence": "0.045 (in HSE06, on the structure from r²SCAN)", "lowest_optical_vibration_at_Γ_in_cm⁻¹": "259 (in r²SCAN)", "highest_vibration_at_Γ_without_the_longitudinal_shift_in_cm⁻¹": "671 (in r²SCAN)", "highest_vibration_at_Γ_with_the_longitudinal_shift_in_cm⁻¹": 747}, "structure": {"cell": {"a": 4.944, "c": 13.642}, "sites": [["Cr", "12c", 0, 0, 0.1531], ["O", "18e", 0.3075, 0, 0.25]], "relaxed_in": "r²SCAN", "starting_structure": "a measured one from the Crystallography Open Database"}, "notes_on_the_results": {"notes": ["Electronic permittivity ε∞, with the ions held: 5.20 in the plane of a and b and 5.40 along c, with a mean of 5.27. Well below the gap and above the vibrations, the mean gives a refractive index of 2.295, and the birefringence is 0.045, with the higher index for a field along c.", "Born charges in e, as means over directions: Cr +3.18, O −2.12 (principal values −2.89, −2.41 and −1.05).", "Static permittivity, with the ions free and the cell held: 9.69 in the plane of a and b and 11.5 along c, with a mean of 10.3. Of the 5.03 that the ions add to the mean, 2.42 comes from the vibration at 526 cm⁻¹ (kinetic energy 78% O and 22% Cr), 1.52 from that at 526 cm⁻¹ (84% O and 16% Cr) and 0.52 from that at 614 cm⁻¹ (92% O). The lowest vibration that adds 0.1 or more is at 405 cm⁻¹ (85% O and 15% Cr), and adds 0.52. The polar vibrations' mean frequency, weighted by what each adds and taken over inverse squares, is 515 cm⁻¹.", "Optical vibrations at Γ, without the longitudinal shift, run from 259 to 671 cm⁻¹, and number 27. The lowest one's kinetic energy is 96% Cr, and the highest one's 100% O. With the field that a long polar wave brings, the highest frequency in any direction is 747 cm⁻¹, and that vibration's kinetic energy is 72% O and 28% Cr.", "For comparison, the crystal was relaxed again and calculated wholly in PBEsol, with a U of 2.8 eV on Cr. Its volume there is 0.2% larger. That gives a mean electronic permittivity of 6.67 and a static one of 11.2, with the lowest vibration at 257 cm⁻¹."]}, "run_times": {"this_calculation": ["Our DFT code, r²SCAN finite-difference Γ-point phonons with their ground state (10 atoms, 196 k-points, spin-polarised): 5.8 min on 16 vCPUs (Intel Xeon).", "Our DFT code, r²SCAN single point with Berry-phase polarisation (10 atoms, 6×6×6 k-mesh, spin-polarised): 19 s on 4 vCPUs (AMD EPYC).", "Our DFT code, r²SCAN single point with Berry-phase polarisation, 5 runs (10 atoms, 6×6×6 k-mesh, spin-polarised): 21 to 54 s each on 16 vCPUs, summing to 3.3 min.", "Our DFT code, HSE06 single point (10 atoms, 4×4×4 k-mesh, spin-polarised): 72 s on 16 vCPUs (AMD EPYC).", "Our DFT code, HSE06 DFPT permittivity and Born charges with their ground state (10 atoms, 4×4×4 k-mesh, spin-polarised): 3.0 min on 16 vCPUs (AMD EPYC).", "Our DFT code, PBEsol+U single point, 2 runs (10 atoms, spin-polarised): 9 s (100 k-points) and 82 s (432 k-points) on 4 vCPUs (Intel Xeon).", "Our DFT code, PBEsol+U relaxation (10 atoms, 100 k-points, spin-polarised, 7 steps): 3.0 min on 4 vCPUs (Intel Xeon).", "Our DFT code, PBEsol+U single point with band energies, 3 runs (10 atoms, 432 k-points, spin-polarised): from 25 s (bands at 41 k-points) to 35 s (bands at 92 k-points) on 4 vCPUs (Intel Xeon), summing to 85 s.", "Our DFT code, PBEsol+U DFPT Γ-point phonons, permittivity and Born charges with their ground state (10 atoms, 196 k-points, spin-polarised): 2.3 min on 16 vCPUs (Intel Xeon).", "Together these used 4.6 vCPU-hours."]}}